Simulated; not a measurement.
{"formula": "V2O5", "space_group": "P2_1/c", "property": "band gap", "method": {"name": "HSE06, without phonons or spin–orbit coupling, but for the values that name the coupling", "program": "dft", "known_error": "In our tests on 25 oxides of early transition metals to which it gave 2 to 4 eV, HSE06 missed the measured gap, mostly an edge of absorption, by 0.4 eV on average, and was usually too wide."}, "notes": ["HSE06's band edges were sought on its k-mesh, at points where the ground state's bands lie at or near their edges, and where its own levels pointed to a narrower gap. So a place that symmetry doesn't fix is usually taken from those bands, and is only rough.", "Coordinates of k are in the reciprocal axes of the conventional cell."], "caution": "The crystal's structure or ground state is in some doubt; see the notes after the results.", "values": {"band_gap_eV": 3.11, "gap_type": "indirect", "valence_top_at": "Γ", "conduction_bottom_at": "zone-boundary point k = (0.5, 0, 0)", "least_direct_gap_eV": 3.23, "least_direct_gap_at": "near k = (0.08, 0, 0.41)", "band_gap_with_spin_orbit_eV": 3.11}, "measured": ["Measured on V2O5 (Pmmn): band gap 2.23 eV.", "Measured on V2O5 (orthorhombic, Pmmn): optical gap 2.2 eV (single crystal, optical absorption edge).", "Measured on V2O5 (Pmmn): smallest direct gap 2.3 eV (powder, diffuse reflectance)."], "structure": {"cell": {"a": 9.756, "b": 5.182, "c": 7.327, "beta": 112.77}, "sites": [["V", "4e", 0.1111, 0.041, 0.2915], ["V", "4e", 0.3798, 0.7073, 0.2112], ["O", "4e", 0.0444, 0.1425, 0.7226], ["O", "4e", 0.1828, 0.5704, 0.6378], ["O", "4e", 0.2398, 0.479, 1.0226], ["O", "4e", 0.3621, -0.1183, 0.9107], ["O", "4e", 0.4727, 0.479, 0.7888]], "relaxed_in": "r²SCAN+rVV10", "starting_structure": "a calculated one from the Materials Project"}, "ground_state": {"method": "r²SCAN+rVV10", "program": "dft", "energy_above_hull_meV_per_atom": 39, "band_gap_eV": 2.08, "magnetic_order": "none"}, "notes_on_the_results": {"notes": ["Spin–orbit coupling doesn't change the gap in r²SCAN on this structure, and so is taken not to change HSE06's.", "The remaining notes are on the crystal's structure and ground state.", "The crystal's relaxation moved far from the starting structure.", "The crystal's strongest bonds, judged by their lengths, formed layers before its relaxation, and now form a three-dimensional network.", "The crystal lies 39 meV per atom above another structure of this formula, one from our own calculations in space group P4/n.", "Another structure of this formula, a measured one (COD 2020756) in space group Pmmn, lies 26 meV per atom below the crystal."]}, "run_times": {"this_property": ["HSE06 single point with band energies (28 atoms, 36 k-points, bands at 6 k-points): 58 s on 16 vCPUs (AMD EPYC).", "r²SCAN single point (28 atoms, 36 k-points): 13 s on 4 vCPUs (AMD EPYC).", "r²SCAN single point (28 atoms, 120 k-points): 13 s on 16 vCPUs (AMD EPYC).", "r²SCAN single point with band energies, 3 runs (28 atoms, 36 k-points): from 8 s (bands at 40 k-points) to 16 s (bands at 54 k-points) on 16 vCPUs (AMD EPYC), summing to 39 s.", "r²SCAN+SOC single point with band energies (28 atoms, 36 k-points, with a search for the band edges over many further k-points): 29 s on 16 vCPUs (AMD EPYC).", "Together these used 38 vCPU-minutes.", "Of these, the runs added for a study of the band edges with spin–orbit coupling (methods run: r²SCAN, r²SCAN+SOC) used 22 vCPU-minutes.", "A calculation may also rest on runs that weren't added for it."]}}